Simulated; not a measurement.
{"formula": "Y2OS2", "space_group": "P2_1/c", "property": "point defect", "of": {"defect": "Y vacancy", "site": ["Y", "4e", 0.0757, 0.1444, 0.3217]}, "method": {"name": "HSE06 supercell at one k-point, with the atoms held where r²SCAN left them after a search in PBEsol, and corrected for its size", "program": "VASP 6.6.1, with our DFT code for the band gap and the permittivities, and pydefect 0.10.1 for the correction", "known_error": "This sort of defect wasn't checked systematically, but donors' levels deeper than 0.1 eV were 0.3 eV from measured ones on average, and anion vacancies' 0.5 eV; it binds localised holes less deeply than our study in r²SCAN, by up to 2 eV in the widest gaps."}, "notes": ["VASP then ran HSE06 on six of the defect's structures and on the perfect cell, with the atoms held. Those are the states that were stable in r²SCAN or might become so, and the hybrid hasn't tested any other charge. The valence-band top is the perfect cell's highest level, moved by r²SCAN's step from its k-point to the true top, and the gap of 3.6 eV is HSE06's by our DFT code.", "The remaining notes are on the crystal's structure and ground state.", "The gap in r²SCAN is typically 20 to 30% too narrow, by our tests."], "caution": "Some of these results are doubtful; see the notes after them.", "values": {"host_band_gap_eV": 3.58, "stable_charges": null, "transition_levels": [{"charges": "+3/+1", "above_valence_band_eV": null, "below_conduction_band_eV": null}, {"charges": "+1/-3", "above_valence_band_eV": null, "below_conduction_band_eV": null}]}, "structure": {"cell": {"a": 8.282, "b": 6.89, "c": 6.866, "beta": 99.48}, "sites": [["Y", "4e", 0.0757, 0.1444, 0.3217], ["Y", "4e", 0.3612, 0.5541, 0.2497], ["O", "4e", 0.1166, 0.0872, 0.6494], ["S", "4e", 0.1801, 0.6335, 0.5758], ["S", "4e", 0.4241, 0.2234, 0.4694]], "relaxed_in": "r²SCAN", "starting_structure": "a measured one from the Crystallography Open Database"}, "ground_state": {"method": "r²SCAN", "program": "our DFT code", "energy_above_hull_meV_per_atom": 11, "magnetic_order": "none"}, "notes_on_the_results": {"notes": ["Charges from +3 to −3 were calculated, in a supercell of 60 atoms whose images lie 9.7 Å apart. There, at one mean-value k-point, away from Γ, VASP relaxed 57 defect structures with PBEsol, and then, with r²SCAN, the best at each charge that the defect held. A relaxation stops, often at its first step in the second functional, once it is predicted to gain under 4 meV more in the first or 8 meV in the second, and that gain is counted. One that runs out of steps may have up to 50 meV left. The size correction (after Kumagai and Oba) uses a static permittivity of 15.8 to 17.3 by axis. Of two sites it is on the one that is lowest at a charge of −3, by 0.05 eV in PBEsol. Its other charges were started only there, and on another site its levels may differ.", "As the Fermi level rises through the gap, the defect's charge seems to go from +3 to +1, then −3. (+3/+1) isn't settled: at a charge of +2, its electron might trap itself in so polar a crystal, and no distortion that would trap it was calculated. Whatever that state's energy, the charges +3 and +1 cross 0.49 eV above the valence-band top and 3.09 eV below the conduction-band bottom. The charge of +1 may not be stable at all, since the state at a charge of +2 may lie lower. (+1/−3) isn't settled: at a charge of 0, its hole might trap itself in so polar a crystal, and no distortion that would trap it was calculated. The charge of +1 may not be stable at all, since the state at a charge of 0 may lie lower.", "Counting from the valence-band top, the study from r²SCAN's energies, in the same gap, has (+3/+1) unsettled at 0.47 eV; (+1/−2) unsettled at 0.93 eV; (−2/−3) at 1.09 eV. That study's energy at a charge of −2 isn't plain r²SCAN's, whose self-interaction tends to spread a carrier. The trapped hole's energy is taken from its orbital, as calculated in the same structure without that carrier.", "At a charge of −3, its 3 nearest O (at first 2.25 to 2.29 Å away) move about 0.25 Å outwards. At a charge of +1, one S atom nearby moves 2.3 Å, into the empty site, and then has 1 O at 1.68 Å and 1 S at 2.11 Å. At a charge of +3, one S atom nearby moves 3.0 Å, into the empty site, and then has 1 O at 1.58 Å and 2 S at 2.11 Å.", "At a charge of +1, HSE06 leaves a force of 0.8 eV/Å, net of any in the perfect cell, on an atom, so that state might gain up to some tenths of an eV by relaxing. With self-interaction taken out, the study in r²SCAN traps a hole 1.09 eV from the valence-band top, at a charge of −2. Methods can differ by half an eV or more on such a carrier, even on one structure.", "At a charge of +3 and +1 at least one starting structure didn't settle, or rearranged the whole cell, and is left out. At a charge of −1 or above, the vacancy's holes can bond the anions around it in many ways. So further starting structures brought those anions together, or moved one towards the empty site. The most promising new structures, if any, were also relaxed in r²SCAN, and count where it finds them clearly lower. A still lower one isn't ruled out.", "These further numbers aren't settled. By HSE06's own states, at +3, +1, −1, −2 and −3, (+1/−3) lies 1.01 eV above the valence-band top.", "At a charge of +3 it has in effect become S on Y's site beside a vacancy of S. No barrier to that change was calculated, so a plain vacancy may persist, with other levels. Only the nearest neighbours are listed, so longer bonds may be left out.", "HSE06 often makes so wide a gap too narrow, by a few tenths of an eV or, in the widest, by over 2 eV, so levels may lie further from one edge or both than is given, and one just inside the true gap may be missed."]}, "run_times": {"this_property": ["Our DFT code, r²SCAN single point (20 atoms, 24 k-points): 11 s on 4 vCPUs (AMD EPYC).", "Our DFT code, HSE06 single point with band energies (20 atoms, 24 k-points, bands at 1 k-point): 1.8 min on 16 vCPUs (AMD EPYC).", "Our DFT code, r²SCAN single point with band energies (20 atoms, 54 k-points, bands at 4 k-points): 18 s on 4 vCPUs (AMD EPYC).", "Our DFT code, r²SCAN DFPT Γ-point phonons, permittivity and Born charges with their ground state (20 atoms, 24 k-points, further k-points of its own for the field's response): 55 s on 16 vCPUs (AMD EPYC).", "pydefect, finite-size charge corrections, 76 runs: 2 to 6 s each on 4 vCPUs, summing to 3.2 min.", "Its runs, timed or not, include those on the perfect crystal, and the semilocal search for the defect's structures."]}}